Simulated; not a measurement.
{"formula": "Cu2CdGeSe2S2", "space_group": "Fmm2", "property": "point defect", "of": {"defect": "Cd vacancy"}, "method": {"name": "HSE06 supercell at one k-point, with the atoms held where r²SCAN left them after a search in PBEsol, and corrected for its size", "program": "VASP 6.6.1, with our DFT code for the band gap and the permittivities, and pydefect 0.10.1 for the correction"}, "notes": ["Charges from +2 to −2 were calculated, in a supercell of 48 atoms whose images lie 10.4 Å apart. There, at one mean-value k-point, away from Γ, VASP relaxed 17 defect structures with PBEsol, and then, with r²SCAN, the best at each charge that the defect held. A relaxation stops, often at its first step in the second functional, once it is predicted to gain under 4 meV more in the first or 8 meV in the second, and that gain is counted. One that runs out of steps may have up to 50 meV left. The size correction (after Kumagai and Oba) uses a static permittivity of 11.3 to 11.8 by axis, from our DFT code's perturbation theory with r²SCAN. That functional gives this crystal a direct gap of only 0.48 eV, so the permittivity is a rough one, from a coarse k-mesh that avoids the points of high symmetry.", "At a charge of 0 or above, the vacancy's holes can bond the anions around it in many ways. So further starting structures brought those anions together, or moved one towards the empty site. The most promising new structures, if any, were also relaxed in r²SCAN, and count where it finds them clearly lower. A still lower one isn't ruled out.", "The remaining notes are on the crystal's structure and ground state.", "r²SCAN puts Cu's and Ag's filled d levels too high, so such a compound's gap is typically 0.6 to 1.1 eV too narrow, and can close."], "caution": "Some of these results are doubtful; see the notes after them.", "values": {"host_band_gap_eV": 1.22, "stable_charges": [0, -1, -2], "further_charges_may_be_stable": true, "transition_levels": [{"charges": "0/-1", "above_valence_band_eV": null, "below_conduction_band_eV": null}, {"charges": "-1/-2", "above_valence_band_eV": null, "below_conduction_band_eV": null}]}, "structure": {"cell": {"a": 7.944, "b": 7.976, "c": 10.792}, "sites": [["Cu", "8b", 0.25, 0.25, 0], ["Cd", "4a", 0, 0, 0.228], ["Ge", "4a", 0, 0, 0.7329], ["Se", "8c", 0, 0.2324, 0.8714], ["S", "8d", 0.2248, 0, 0.6024]], "relaxed_in": "r²SCAN", "starting_structure": "a calculated one from the Open Quantum Materials Database"}, "ground_state": {"method": "r²SCAN", "program": "our DFT code", "energy_above_hull_meV_per_atom": 16, "magnetic_order": "none"}, "notes_on_the_results": {"notes": ["VASP then ran HSE06 on three of the defect's structures and on the perfect cell, with the atoms held. Those are the states that were stable in r²SCAN or might become so, and the hybrid hasn't tested any other charge. The valence-band top is the perfect cell's highest level, moved by r²SCAN's step from its k-point to the true top, and the gap of 1.2 eV is HSE06's by our DFT code.", "A carrier is widely spread in the hybrid. In so small a cell its exchange with itself and the size correction then make its level too deep, so that isn't settled. In our tests such acceptors came out 0.15 to 0.35 eV deeper than measured.", "As the Fermi level rises through the gap, the defect's charge goes from 0 to −1, then −2. (0/−1) isn't settled: at a charge of 0, a further hole may well be held like the one before it, but this method can't show by how much. (−1/−2) isn't settled, and came out 0.47 eV above the valence-band top and 0.74 eV below the conduction-band bottom. It isn't known whether the defect can turn positive.", "Counting from the valence-band top, the study from r²SCAN's energies, in the same gap, has (0/−1) shallow, about 0.052 eV from the valence-band top by a hydrogen-like model; (−1/−2) shallow, about 0.21 eV from the valence-band top by a hydrogen-like model.", "At a charge of −2, its 2 nearest S (at first 2.57 Å away) move about 0.1 Å inwards, and its 2 nearest Se (at first 2.64 Å away) move about 0.25 Å inwards. At a charge of −1, with one unpaired electron, its 2 nearest S (at first 2.57 Å away) move about 0.1 Å inwards, and its 2 nearest Se (at first 2.64 Å away) move about 0.25 Å inwards.", "At a charge of −1 a carrier has a wide orbital, which in so small a cell gains up to 0.13 eV too much by exchange with itself, so it may be bound that much less.", "These further numbers aren't settled. By HSE06's own states, at 0, −1 and −2, (0/−1) lies 0.24 eV inside the valence band. The energy of so spread a hole depends on the cell. At its one k-point, the perfect crystal's highest filled level lies 0.14 eV below the valence-band top, and the hole gains up to 0.13 eV by exchange with itself."], "on_the_method": {"known_error": "This sort of defect wasn't checked systematically, but donors' levels deeper than 0.1 eV were 0.3 eV from measured ones on average, and anion vacancies' 0.5 eV."}}, "run_times": {"this_property": ["Our DFT code, r²SCAN single point (8 atoms, 4×4×4 k-mesh): 10 s on 4 vCPUs (Intel Xeon).", "Our DFT code, HSE06 single point with band energies (8 atoms, 5×5×5 k-mesh, bands at 2 k-points): 1.7 min on 16 vCPUs (Intel Xeon).", "Our DFT code, r²SCAN single point with band energies (8 atoms, 5×5×5 k-mesh, bands at 4 k-points): 13 s on 4 vCPUs (Intel Xeon).", "Our DFT code, r²SCAN DFPT permittivity and Born charges with their ground state (8 atoms, 4×4×4 k-mesh): 14 min on 4 vCPUs (Intel Xeon).", "Our DFT code, r²SCAN DFPT Γ-point phonons with their ground state (8 atoms, 4×4×4 k-mesh): 67 s on 16 vCPUs (Intel Xeon).", "pydefect, finite-size charge corrections, 14 runs: 2 s each on 4 vCPUs, summing to 28 s.", "Its runs, timed or not, include those on the perfect crystal, and the semilocal search for the defect's structures."]}}